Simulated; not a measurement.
{"formula": "AsSeS", "space_group": "C2/m", "property": "orbital make-up of the electronic states", "method": {"name": "r²SCAN+rVV10, with Löwdin's projections of the states", "program": "our DFT code", "known_error": "In our tests on 61 crystals, our DFT code and VASP agreed within 0.05 eV on a centre and 1 point on a share nine times in ten, but another choice of orbitals often changes a share by 10 to 60% of itself, and typically moves a centre by 0.1 eV, or by 0.3 for an early metal's d and 0.7 for a metal's p."}, "notes": ["Our DFT code projects the states on free atoms' orbitals, made orthogonal by Löwdin's method, and our own script averages over energy, so counts and shares are approximate.", "A shell's centre is the mean energy of the middle 80% of its filled states, over all its element's atoms, and its marks are the means around their 10% and 90% points. Its count includes its share of the bonds, so a formally empty shell has one too.", "Energies are from the valence-band top, and states are counted down to −17 eV. A shell may have gaps between its marks, so its centre is a mean and needn't be a level. Weight in a distant band can pull a mark far out, and the centre too.", "The shares of the highest filled and the lowest empty state are means over any states that are degenerate with them. Those within 0.3 eV can differ, since a flatter band nearby can outweigh that state.", "The rest of the states lies in shells that aren't named, such as most elements' outer s, or in no orbital, as between the atoms.", "These states are calculated without spin–orbit coupling, which would split Se 4p."], "caution": "The crystal's structure or ground state is in some doubt; see the notes after the results.", "values": {"filled_shells": {"As 4s": {"electrons_per_atom": 1.9, "centre_eV": -10.34, "lower_mark_eV": -14.7, "upper_mark_eV": -2.5}, "As 4p": {"electrons_per_atom": 2.7, "centre_eV": -4.45, "lower_mark_eV": null, "upper_mark_eV": -1.7}, "Se 4p": {"electrons_per_atom": 4.3, "centre_eV": -2.75, "lower_mark_eV": -6.9, "upper_mark_eV": -0.6}, "S 3p": {"electrons_per_atom": 4.2, "centre_eV": -3.65, "lower_mark_eV": -8.3, "upper_mark_eV": -0.7}}, "shares_within_0.3_eV_of_the_valence_band_top_percent": {"Se 4p": 52, "S 3p": 29, "As 4s": 9, "As 4p": 8, "the rest": 3}, "shares_within_0.3_eV_of_the_conduction_band_bottom_percent": {"As 4p": 46, "Se 4p": 22, "S 3p": 11, "As 4s": 7, "the rest": 13}, "shares_of_the_highest_filled_state_percent": {"Se 4p": 54, "S 3p": 24, "As 4s": 13, "As 4p": 7, "the rest": 2}, "shares_of_the_lowest_empty_state_percent": {"As 4p": 49, "Se 4p": 19, "S 3p": 10, "As 4s": 7, "the rest": 15}}, "structure": {"cell": {"a": 10.626, "b": 3.781, "c": 8.668, "beta": 128.7}, "sites": [["As", "4i", 0.2349, 0, 0.1699], ["Se", "4i", 0.4345, 0, 0.1259], ["S", "4i", 0.1203, 0, 0.5642]], "relaxed_in": "r²SCAN+rVV10", "starting_structure": "a calculated one from the Alexandria database"}, "ground_state": {"method": "r²SCAN+rVV10", "program": "our DFT code", "energy_above_hull_meV_per_atom": 110, "magnetic_order": "none"}, "notes_on_the_results": {"notes": ["Part of As 4p lies far down, among the s bands, which pull its lower mark down to −11.2 eV, so that isn't given as a value.", "The remaining notes are on the crystal's structure and ground state.", "In r²SCAN+rVV10, a gap as narrow as this crystal's is often half the real one, or less."]}, "run_times": {"this_property": ["Our DFT code, r²SCAN+rVV10 single point with density of states (6 atoms, 9×9×9 k-mesh, 16×16×16 k-mesh for the density of states): 33 s on 16 vCPUs (AMD EPYC)."]}}